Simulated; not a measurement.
{"formula": "CuPdRh2O6", "space_group": "Cmmm", "property": "plasma frequency and Fermi velocity", "method": {"name": "r²SCAN+U (U = 3 eV on Cu)", "program": "The DFT code and BoltzTraP2 26.3.1", "known_error": "In our tests on 28 metals, its plasma frequencies missed the measured ones by 13% in the median and were mostly too high, most of all in the magnets Fe and FeSn, at 1.7 and 2.6 times the measured."}, "notes": ["BoltzTraP2 interpolated the bands from 784 irreducible k-points. The sums over the Fermi surface are at 300 K, without spin–orbit coupling. The plasma frequency is Drude's, unscreened. All electrons are taken to have one mean free path λ, which isn't calculated. Correlations that make electrons heavier are left out.", "These figures depend on the U, and this method can leave a real Mott insulator metallic.", "These are the figures of the magnetic order that is given, and can change much with that order.", "The remaining notes are on the crystal's structure and ground state.", "r²SCAN+U can choose the wrong magnetic order, or give one to a crystal that really has none."], "caution": "The crystal's structure or ground state is in some doubt; see the notes after the results.", "values": {"plasma_frequency_eV": 1.59, "rms_fermi_velocity_1e5_m_per_s": 2.01, "resistivity_times_mean_free_path_1e-16_ohm_m2": 43.0, "lowest_plasma_frequency_eV": 0.73, "highest_plasma_frequency_eV": 2.45, "resistivity_times_mean_free_path_along_best_axis_1e-16_ohm_m2": 19.2, "resistivity_times_mean_free_path_along_worst_axis_1e-16_ohm_m2": 161, "spin_polarisation_of_current_percent": -10}, "structure": {"cell": {"a": 7.219, "b": 9.923, "c": 3.063}, "sites": [["Cu", "2a", 0, 0, 0], ["Pd", "2b", 0.5, 0, 0], ["Rh", "4f", 0.25, 0.25, 0.5], ["O", "4j", 0, 0.1422, 0.5], ["O", "8p", 0.1885, 0.3629, 0]], "relaxed_in": "r²SCAN+U (U = 3 eV on Cu)", "starting_structure": "a calculated one from the Open Quantum Materials Database"}, "ground_state": {"method": "r²SCAN+U", "program": "dft", "energy_above_hull_meV_per_atom": 83, "magnetic_order": "ferromagnetic", "kind_of_order_is_decided_in_this_method": false}, "notes_on_the_results": {"notes": ["The plasma frequency is 2.45 eV along c, 1.00 along b and 0.73 along a, with a root mean square of 1.59.", "The resistivity times λ is 19.2 × 10⁻¹⁶ Ω m² along c, 86.7 along b and 161 along a, with a harmonic mean of 43.0.", "The mean plasma frequency is 1.06 eV for the majority spin and 1.18 eV for the minority spin, which add in squares. In these sums the two spins have 0.06 and 0.20 states per eV and atom, with root-mean-square velocities of 2.70 and 1.72 × 10⁵ m/s. With one relaxation time, the current's spin polarisation is 10%, in favour of the minority spin.", "The remaining notes are on the crystal's structure and ground state.", "The magnetic order is undecided, since the lowest states are too close to rank with confidence.", "The crystal comes out as a metal with its U, which suits insulators: a U favours moments, and an order of charges or orbitals that would open a gap can be missed.", "The ground state leaves out spin–orbit coupling, which is strong on Rh, and can change or remove the moments, and with them the order and any gap."]}, "run_times": {"this_property": ["r²SCAN+U single point with band energies, 6 runs (10 atoms, 768 k-points, spin-polarised): from 18 s (bands at 132 k-points) to 29 s (bands at 392 k-points) on 16 vCPUs (AMD EPYC), summing to 2.4 min.", "BoltzTraP2, band interpolation and Boltzmann transport, 3 runs (10 atoms, 8 bands): from 5 s (132 irreducible k-points) to 8 s (784 irreducible k-points) on 4 vCPUs (AMD EPYC), summing to 19 s.", "Together these used 40 vCPU-minutes."]}}